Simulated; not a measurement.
{"formula": "DyCu3Mn4O12", "space_group": "Im-3", "property": "magnetic moments under pressure", "method": {"name": "r²SCAN+U (U = 1.7 eV on Mn), from cells of slightly less and more volume with the shape and atoms relaxed, at 0 K", "program": "our DFT code", "known_error": "In our tests of r²SCAN on three strongly magnetic metals, the net moment's fall with pressure was within 12% of the measured one in two of them, but three times too small in YFe₂, and in 29 crystals whose d ln m/d ln V was 1 or more, another meta-GGA found no magnetic order in half, and typically differed by a factor of two in the rest; none of those tests used our PAW files with 4f in the core."}, "notes": ["The remaining notes are on the crystal's structure and ground state.", "Dy is calculated as trivalent, with its 4f electrons held in the core, so their moment and levels are left out. Its PAW file is pslibrary's, regenerated with an added f projector that was set by agreement with VASP.", "r²SCAN binds monovalent Cu in oxides too weakly against divalent Cu and the metal, by about 0.1 eV for each Cu atom in our test against measurement. So it makes Cu₂O unstable against CuO and Cu, though the real one is stable.", "r²SCAN+U can choose the wrong magnetic order, or give one to a crystal that really has none."], "caution": "The crystal's structure or ground state is in some doubt; see the notes after the results.", "values": {"log_moment_slope_with_log_volume": 0.75, "hydrostatic_bulk_modulus_GPa": 221}, "structure": {"cell": {"a": 7.252}, "sites": [["Dy", "2a", 0, 0, 0], ["Cu", "6b", 0, 0.5, 0.5], ["Mn", "8c", 0.25, 0.25, 0.25], ["O", "24g", 0, 0.177, 0.2977]], "relaxed_in": "r²SCAN+U (U = 1.7 eV on Mn)", "starting_structure": "a calculated one from the Materials Project"}, "ground_state": {"method": "r²SCAN+U", "program": "our DFT code", "energy_above_hull_meV_per_atom": 9, "magnetic_order_without_4f_moments": "ferrimagnetic"}, "notes_on_the_results": {"notes": ["With 2% less and more volume (steps of 0.02 in ln V), and the shape and atoms relaxed, in the same magnetic order, the pressure changes by +4.63 and −4.20 GPa, which is a bulk modulus of 221 GPa.", "The integral of the spin density's size, which is 0.85 μB per atom, changes by −1.44% when squeezed and by +1.54% when stretched, so d ln m/d ln V is 0.75. The net moment doesn't change.", "The remaining notes are on the crystal's structure and ground state.", "The crystal comes out as a metal with its U, which suits insulators: a U favours moments, and an order of charges or orbitals that would open a gap can be missed."]}, "run_times": {"this_property": ["Our DFT code, r²SCAN+U relaxation in a fixed cell, 3 runs (20 atoms, 8×8×8 k-mesh, spin-polarised, 3 steps): 22 to 35 s each on 16 vCPUs (AMD EPYC), summing to 82 s."]}}